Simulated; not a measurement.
{"formula": "YAl2Ge", "space_group": "P4/mmm", "property": "orbital make-up of the electronic states", "method": {"name": "r²SCAN, with Löwdin's projections of the states", "program": "our DFT code", "known_error": "In our tests on 61 crystals, our DFT code and VASP agreed within 0.05 eV on a centre and 1 point on a share nine times in ten, but another choice of orbitals often changes a share by 10 to 60% of itself, and typically moves a centre by 0.1 eV, or by 0.3 for an early metal's d and 0.7 for a metal's p."}, "notes": ["Our DFT code projects the states on free atoms' orbitals, made orthogonal by Löwdin's method, and our own script averages over energy, so counts and shares are approximate.", "A shell's centre is the mean energy of the middle 80% of its filled states, over all its element's atoms, and its marks are the means around their 10% and 90% points. Its count includes its share of the bonds, so a formally empty shell has one too.", "Energies are from the Fermi level, and states are counted down to −17 eV. A shell may have gaps between its marks, so its centre is a mean and needn't be a level. Weight in a distant band can pull a mark far out, and the centre too.", "Densities of states are of both spins, and are converged to about 5%, except beside narrow peaks and in dips. Those at the Fermi level are averaged over about 0.1 eV, so beside a steep edge they take in its tail.", "The rest of the states lies in shells that aren't named, such as most elements' outer s, or in no orbital, as between the atoms. Most metals' empty p shells aren't projected on, so their neighbours' counts and shares take in part of that weight.", "The d shell of Y is wide enough to take in part of the neighbours' states, so its weight in the filled states and at the Fermi level can be too high."], "values": {"filled_shells": {"Y 4d": {"electrons_per_atom": 2.6, "centre_eV": -2.91, "lower_mark_eV": -7.0, "upper_mark_eV": -0.6}, "Al 3p": {"electrons_per_atom": 1.9, "centre_eV": -3.5, "lower_mark_eV": -8.6, "upper_mark_eV": -0.7}, "Ge 4s": {"electrons_per_atom": 1.4, "centre_eV": -8.42, "lower_mark_eV": -10.3, "upper_mark_eV": -2.6}, "Ge 4p": {"electrons_per_atom": 2.6, "centre_eV": -3.34, "lower_mark_eV": -6.5, "upper_mark_eV": -1.2}}, "states_at_the_fermi_level_per_eV_per_atom": 0.33, "mean_states_per_eV_per_atom_in_ranges_from_the_fermi_level": {"−1.5 to 0 eV": 0.36, "−0.3 to 0 eV": 0.32, "0 to 0.3 eV": 0.4, "0 to 1.5 eV": 0.42}, "shares_at_the_fermi_level_percent": {"Al 3p": 38, "Y 4d": 28, "Ge 4p": 16, "Ge 4s": 6, "the rest": 13}, "states_at_the_fermi_level_per_eV_per_atom_of_its_element": {"Y 4d": 0.37, "Al 3p": 0.25, "Ge 4s": 0.077, "Ge 4p": 0.22}}, "structure": {"cell": {"a": 4.156, "c": 4.495}, "sites": [["Y", "1a", 0, 0, 0], ["Al", "2e", 0, 0.5, 0.5], ["Ge", "1c", 0.5, 0.5, 0]], "relaxed_in": "r²SCAN", "starting_structure": "a calculated one from the Alexandria database"}, "ground_state": {"method": "r²SCAN", "program": "our DFT code", "energy_above_hull_meV_per_atom": 133, "magnetic_order": "none"}, "notes_on_the_results": {"notes": ["Within 1.5 eV of the Fermi level the density of states, per eV and atom and averaged over about 0.1 eV, is highest (0.56) at +1.30 eV. Within 1.5 eV of the Fermi level it is lowest (0.29) at −1.45 eV."]}, "run_times": {"this_property": ["Our DFT code, r²SCAN single point with density of states (4 atoms, 648 k-points, 3,840-point k-mesh for the density of states): 22 s on 4 vCPUs (Intel Xeon)."]}}